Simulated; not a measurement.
{"series": "Planar faults in L1₂ Ni3Ga", "what_changes": "the fault or slip", "about": "These values are gathered from the members' own records, and the series may have further members that aren't given here. A pair of members is compared in the methods that have both. The methods disagree on it if two put it in opposite orders, each by more than any stated margin, and it's otherwise too close to tell if one is within that margin. Signs are counted likewise. A percentage is null where the mean size is within the margin. Agreement between methods doesn't show that they're right.", "quantities": [{"quantity": "the fault's energy, in mJ/m²", "methods_and_checks": [{"for": ["antiphase boundary on (0 0 1), with a shift of 1/2[1 1 0]", "antiphase boundary on (1 1 1), with a shift of 1/2[1 -1 0]", "complex stacking fault on (1 1 1), with a shift of 1/6[1 1 -2]", "superlattice extrinsic stacking fault on (1 1 1), with a shift of 1/3[-1 -1 2] on each of two neighbouring planes", "superlattice intrinsic stacking fault on (1 1 1), with a shift of 1/3[-1 -1 2]"], "about": "r²SCAN relaxed a member in the DFT code, with plane waves and PAW, and any other functional is a single point on that structure, scaled to its own volume but for HSE06 and TASK. This method missed its check against measurements. On 15 faults in eight ordered metals the median error was 41% (57 mJ/m²), 13 were too high, seven of them twofold or more, and only 52 of 75 pairs were in the right order."}, {"for": ["coherent twin boundary on (1 1 1)"], "about": "r²SCAN relaxed a member in the DFT code, with plane waves and PAW, and any other functional is a single point on that structure, scaled to its own volume but for HSE06 and TASK. Boundaries of this sort haven't been checked against measurements."}], "members": [{"member": "antiphase boundary on (0 0 1), with a shift of 1/2[1 1 0]", "r2SCAN": -14.6, "PBEsol": -29.4, "RPBE": -26.1, "LDA": -47.2}, {"member": "antiphase boundary on (1 1 1), with a shift of 1/2[1 -1 0]", "r2SCAN": 97.5, "PBEsol": 81.4, "RPBE": 72.0, "LDA": 72.8}, {"member": "coherent twin boundary on (1 1 1)", "r2SCAN": 30.8, "PBEsol": 17.9, "RPBE": 15.8, "LDA": 11.6}, {"member": "complex stacking fault on (1 1 1), with a shift of 1/6[1 1 -2]", "r2SCAN": 166.0, "PBEsol": 135.0, "RPBE": 126.0, "LDA": 133.0}, {"member": "superlattice extrinsic stacking fault on (1 1 1), with a shift of 1/3[-1 -1 2] on each of two neighbouring planes", "r2SCAN": 121.0, "PBEsol": 99.5, "RPBE": 87.5, "LDA": 97.7}, {"member": "superlattice intrinsic stacking fault on (1 1 1), with a shift of 1/3[-1 -1 2]", "r2SCAN": -11.0, "PBEsol": -28.3, "RPBE": -24.1, "LDA": -39.6}], "agreement": {"margin": 2.0, "all methods": {"on_each_member's_sign": {"agree": 6, "disagree": 0}, "on_each_pair's_order": {"agree": 14, "disagree": 0, "too_close_to_tell": 1}}, "PBEsol against r2SCAN": {"on_each_member's_sign": {"agree": 6, "disagree": 0}, "on_each_pair's_order": {"agree": 14, "disagree": 0, "too_close_to_tell": 1}, "mean_difference": -18.9, "mean_absolute_difference_as_percent_of_the_mean_size": 25.8, "mean_absolute_difference_in_changes_between_members_as_percent_of_their_mean_size": 8.2}, "RPBE against r2SCAN": {"on_each_member's_sign": {"agree": 6, "disagree": 0}, "on_each_pair's_order": {"agree": 14, "disagree": 0, "too_close_to_tell": 1}, "mean_difference": -23.1, "mean_absolute_difference_as_percent_of_the_mean_size": 31.4, "mean_absolute_difference_in_changes_between_members_as_percent_of_their_mean_size": 15.7}, "LDA against r2SCAN": {"on_each_member's_sign": {"agree": 6, "disagree": 0}, "on_each_pair's_order": {"agree": 15, "disagree": 0}, "mean_difference": -26.9, "mean_absolute_difference_as_percent_of_the_mean_size": 36.6, "mean_absolute_difference_in_changes_between_members_as_percent_of_their_mean_size": 7.4}}}]}